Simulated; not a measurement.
{"formula": "Rb2SrYbAs2", "space_group": "P-4m2", "property": "band gap", "method": {"name": "HSE06, without phonons or spin–orbit coupling, but for the values that name the coupling", "program": "dft", "known_error": "In our tests on two compounds of divalent ytterbium, HSE06's gap without spin–orbit coupling was 0.3 and 0.85 eV narrower than the measured one."}, "notes": ["The change that spin–orbit coupling makes to the gap is from HSE06 made self-consistent with it.", "HSE06 puts ytterbium's filled 4f levels too high, so a gap that starts from them is too narrow, and far too narrow with the coupling.", "The remaining notes are on the crystal's structure and ground state.", "r²SCAN binds trivalent Yb too weakly, by about 0.6 eV for each Yb atom beyond its usual error, and divalent YbCl₂ by 0.4, in our tests against measurement.", "r²SCAN puts ytterbium's filled 4f states too high, so the real gap may be much wider than r²SCAN's."], "values": {"band_gap_eV": 1.32, "gap_type": "indirect", "valence_top_at": "M", "conduction_bottom_at": "Γ", "least_direct_gap_eV": 1.43, "least_direct_gap_at": "Γ", "band_gap_with_spin_orbit_eV": 0.82, "least_direct_gap_with_spin_orbit_eV": 0.87}, "structure": {"cell": {"a": 5.232, "c": 7.964}, "sites": [["Rb", "2g", 0, 0.5, 0.377], ["Sr", "1a", 0, 0, 0], ["Yb", "1b", 0.5, 0.5, 0], ["As", "2g", 0, 0.5, 0.8103]], "relaxed_in": "r²SCAN+rVV10", "starting_structure": "a calculated one from the Open Quantum Materials Database"}, "ground_state": {"method": "r²SCAN+rVV10", "program": "dft", "energy_above_hull_meV_per_atom": 53, "band_gap_eV": 0.11, "band_gap_with_spin_orbit_eV": 0.0, "magnetic_order": "none"}, "notes_on_the_results": {"notes": ["The remaining notes are on the crystal's structure and ground state.", "Spin–orbit coupling takes the ground state's density of states at the Fermi level from 0.00 to 2.72 per eV per atom."]}, "run_times": {"this_property": ["HSE06 single point with band energies (6 atoms, 64 k-points, bands at 1 k-point): 51 s on 16 vCPUs (Intel Xeon).", "HSE06+SOC single point with band energies, 2 runs (6 atoms, 64 k-points): 6.4 min (bands at 1 k-point) and 7.0 min (bands at 3 k-points) on 16 vCPUs (Intel Xeon).", "Together these used 3.8 vCPU-hours."]}}